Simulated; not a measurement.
{"formula": "Ca6Bi2AsP", "space_group": "P2_1/c", "property": "point defect", "of": {"defect": "La on Ca's site", "site": ["Ca", "4e", 0.2504, 0.6944, 0.054]}, "method": {"name": "HSE06 supercell at one k-point, with the atoms held where r²SCAN+rVV10 left them after a search in PBEsol, and corrected for its size", "program": "VASP 6.6.1, with our DFT code for the band gap and the permittivities, and pydefect 0.10.1 for the correction"}, "notes": ["Charges from +1 to −3 were calculated, in a supercell of 60 atoms whose images lie 10.9 Å apart. There, at one mean-value k-point, away from Γ, VASP relaxed 21 defect structures with PBEsol, and then, with r²SCAN+rVV10, the best at each charge that the defect held. A relaxation stops, often at its first step in the second functional, once it is predicted to gain under 4 meV more in the first or 8 meV in the second, and that gain is counted. One that runs out of steps may have up to 50 meV left. The size correction (after Kumagai and Oba) uses a static permittivity of 17 to 25 by axis. Of three sites it is on the one that is lowest at a charge of +1, by 0.01 and 0.06 eV in PBEsol. Its other charges were started only there, and on another site its levels may differ.", "Where La has a partly filled d or f shell, its levels are less sure, since its structures and spins come from semilocal functionals, and a hybrid too can misplace such a shell.", "Only the nearest neighbours are listed, so longer bonds may be left out.", "The remaining notes are on the crystal's structure and ground state.", "Without spin–orbit coupling, the gap in r²SCAN+rVV10 of a compound of Pb, Bi or Po can be far wider than the real one, as it is in PbTe and Bi₂Te₃.", "With spin–orbit coupling a gap in r²SCAN+rVV10 is usually too narrow, so it needn't be nearer the real one than the gap without."], "caution": "Some of these results are doubtful; see the notes after them.", "structure": {"cell": {"a": 7.514, "b": 7.875, "c": 13.065, "beta": 125.12}, "sites": [["Ca", "4e", 0.1447, 0.0444, 0.2525], ["Ca", "4e", 0.2504, 0.6944, 0.054], ["Ca", "4e", 0.3635, 0.1993, 0.0547], ["Bi", "4e", 0.2678, 0.0653, 0.7499], ["As", "2a", 0, 0, 0], ["P", "2d", 0.5, 0, 0.5]], "relaxed_in": "r²SCAN+rVV10", "starting_structure": "a calculated one from the Alexandria database"}, "values": {"host_band_gap_eV": 1.37, "stable_charges": null, "transition_levels": [{"charges": "+1/0", "above_valence_band_eV": null, "below_conduction_band_eV": null}]}, "ground_state": {"method": "r²SCAN+rVV10", "program": "our DFT code", "energy_above_hull_meV_per_atom": 6, "magnetic_order": "none"}, "notes_on_the_results": {"notes": ["VASP then ran HSE06 on four of the defect's structures and on the perfect cell, with the atoms held. Those are the states that were stable in r²SCAN or might become so, with any other spin that lay lowest in PBEsol but that neither of the two could hold, and the hybrid hasn't tested any other charge. The valence-band top is the perfect cell's highest level, moved by r²SCAN's step from its k-point to the true top, and the gap of 1.4 eV is HSE06's by our DFT code. These values leave out spin–orbit coupling, which narrows the ground state's gap by 0.28 eV.", "The study in r²SCAN has these doubts. At a charge of 0 the electron settles on La, whose empty 4f levels r²SCAN puts too low, so that charge's energy and levels aren't settled. The hybrid ran only on its structures, so a level beside a charge of 0 isn't settled here either.", "As the Fermi level rises through the gap, the defect's charge seems to go from +1 to 0. (+1/0) is shallow: no deeper state of its electron was found, and a hydrogen-like model with a calculated band mass of 0.26 free-electron masses binds it by under 0.01 eV. No negative state was found to be stable in the gap (but no starting structure put a second electron into the first one's distortion).", "Counting from the valence-band top, the study from r²SCAN+rVV10's energies, in the same gap, has (+1/0) at 1.28 eV. That study's energy at a charge of 0 isn't plain r²SCAN's, whose self-interaction tends to spread a carrier. The trapped electron's energy is taken from its orbital, as calculated in the same structure without that carrier. Not all of that study's levels are settled.", "At a charge of +1, it has 1 P at 2.83 Å, 1 As at 2.92 Å and 3 Bi at 3.22 to 3.59 Å, where Ca had 1 P at 2.81 Å, 1 As at 2.88 Å and 3 Bi at 3.22 to 3.76 Å."], "on_the_method": {"known_error": "Twenty donors' levels were 0.13 eV from measured ones on average, but the eight deeper than 0.1 eV were 0.3 off and the worst 1.2."}}, "run_times": {"this_property": ["Our DFT code, r²SCAN single point (20 atoms, 18 k-points): 19 s on 4 vCPUs (AMD EPYC).", "Our DFT code, r²SCAN single point (20 atoms, 72 k-points): 20 s on 16 vCPUs (AMD EPYC).", "Our DFT code, r²SCAN single point with band energies (20 atoms, 18 k-points, bands at 53 k-points): 23 s on 16 vCPUs (AMD EPYC).", "Our DFT code, r²SCAN single point with band energies (20 atoms, 18 k-points, bands at 5 k-points): 26 s on 4 vCPUs (AMD EPYC).", "Our DFT code, HSE06 single point (20 atoms, 24 k-points): 3.4 min on 32 vCPUs (Intel Xeon).", "Our DFT code, r²SCAN single point with band energies (20 atoms, 36 k-points, bands at 4 k-points): 7 s on 16 vCPUs (AMD EPYC).", "Our DFT code, r²SCAN DFPT Γ-point phonons, permittivity and Born charges with their ground state (20 atoms, 36 k-points, further k-points of its own for the field's response): 4.8 min on 16 vCPUs (Intel Xeon).", "pydefect, finite-size charge corrections, 33 runs: 1 to 3 s each on 4 vCPUs, summing to 70 s.", "Its runs, timed or not, include those on the perfect crystal, and the semilocal search for the defect's structures."]}}